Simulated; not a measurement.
{"formula": "Na2CdSnSe2S2", "space_group": "C2", "property": "refractive index and optical absorption", "method": {"name": "r²SCAN+rVV10 by independent particles, moved to HSE06's gap, without excitons, local fields, phonons or spin–orbit coupling", "program": "dft", "known_error": "In our tests on 54 crystals with direct gaps over 1.2 eV, it missed the refractive index measured below the gap by 3% on average, while Abbe numbers were about a quarter too high, and absorption near the edge was often only half the measured."}, "notes": ["The onsets share the error of HSE06's gap. In our tests on 150 semiconductors to which it gave 1 to 4 eV, HSE06 missed the measured gap by 0.3 eV on average, and was up to about 1 eV too narrow in ionic ones.", "The remaining notes are on the crystal's structure and ground state.", "The gap in r²SCAN+rVV10 is typically 20 to 30% too narrow, by our tests."], "caution": "Some of these results are doubtful; see the notes after them.", "structure": {"cell": {"a": 8.582, "b": 8.531, "c": 6.788, "beta": 128.41}, "sites": [["Na", "2a", 0, 0, 0], ["Na", "2b", 0, 0.2027, 0.5], ["Cd", "2a", 0, 0.458, 0], ["Sn", "2b", 0, 0.6536, 0.5], ["Se", "4c", 0.2189, 0.7623, 0.9426], ["S", "4c", 0.2161, 0.4888, 0.4759]], "relaxed_in": "r²SCAN+rVV10", "starting_structure": "a calculated one from the Open Quantum Materials Database"}, "values": {"refractive_index_at_long_wavelengths": 2.36, "electronic_permittivity": 5.59, "refractive_index_at_589_nm": 2.55, "refractive_index_at_589_nm_by_polarisation": {"along b": 2.46, "at 5° from a": 2.48, "nearly perpendicular to the ab plane": 2.69}, "birefringence_at_long_wavelengths": 0.206, "birefringence_at_589_nm": 0.227, "abbe_number": null, "onset_of_direct_absorption_at_1_per_μm_eV": 2.54, "onset_above_band_gap_eV": 0.15, "onset_of_direct_absorption_at_10_per_μm_eV": 3.12, "direct_absorption_at_589_nm_per_μm": 0, "efficiency_of_an_ideal_solar_cell_0.5_μm_thick_by_direct_absorption_percent": 11.0}, "ground_state": {"method": "r²SCAN+rVV10", "program": "dft", "energy_above_hull_meV_per_atom": 36, "magnetic_order": "none"}, "notes_on_the_results": {"notes": ["Every transition is moved up by 0.51 eV, which makes the least direct gap 2.46 eV, as in HSE06. The band gap in HSE06 is 2.40 eV, and without phonons nothing is absorbed between the two.", "The transition across r²SCAN+rVV10's least direct gap, at Γ, is allowed: its Kane energy 2|p|²/m is 1.79 eV, as a mean over polarisations. Another strong transition lies only 0.09 eV higher, and isn't counted.", "Some polarisation reaches 1 per μm at 2.48 eV, and at 2.89 eV all of them do, a spread of 0.42 eV. The first polarisation lies along b and the last nearly perpendicular to the ab plane, 90° apart.", "Up to 9 eV, the mean ε₂, smoothed by 0.1 eV, has a peak of 8.1 at 5.9 eV.", "The mean index rises by 0.2202 from 656 to 486 nm, for an Abbe number of 7.0, which doesn't count, since the crystal absorbs at or near those wavelengths.", "Sunlight (AM1.5G) offers 7.5 mA/cm² above the band gap of 2.40 eV, of which a film 500 nm thick on a mirror, with no reflection at its front, absorbs 5.7 by direct transitions. With only the radiative loss of a perfect absorber with that gap, a film's efficiency would be 11.0%.", "Spin–orbit coupling, which is left out, narrows the least direct gap by 0.07 eV, and may move the onsets by as much.", "The remaining notes are on the crystal's structure and ground state.", "The crystal's relaxation moved far from the starting structure."]}, "run_times": {"this_property": ["HSE06 single point with band energies (8 atoms, 60 k-points, bands at 4 k-points): 14 s on 16 vCPUs (AMD EPYC).", "r²SCAN+rVV10 single point with independent-particle optics (8 atoms, 100 k-points, 85 bands, k·p interpolation between the k-points): 60 s on 4 vCPUs (Intel Xeon).", "r²SCAN+rVV10 single point with independent-particle optics (8 atoms, 100 k-points, 1 k-point for the optics, 15 empty bands): 56 s on 4 vCPUs (Intel Xeon).", "Together these used 11 vCPU-minutes."]}}